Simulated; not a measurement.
{"formula": "Ca(BH4)2", "space_group": "Fddd", "property": "band gap under pressure", "method": {"name": "r²SCAN, from cells of slightly less and more volume with the shape and atoms relaxed, at 0 K", "program": "dft", "known_error": "In our tests of r²SCAN on nine mostly stiff crystals without moments, the gap's dE/d ln V was on average 1.0 eV from the measured one and its dE/dP 7 meV per GPa, though a soft crystal's error per GPa can be many times that."}, "notes": ["The remaining notes are on the crystal's structure and ground state.", "The gap in r²SCAN is typically 20 to 30% too narrow, by our tests."], "caution": "Some of these results are doubtful; see the notes after them.", "structure": {"origin_choice": 2, "cell": {"a": 7.351, "b": 8.746, "c": 12.969}, "sites": [["Ca", "8a", 0.125, 0.125, 0.125], ["B", "16g", 0.125, 0.125, 0.3487], ["H", "32h", 0.0119, 0.3719, 0.205], ["H", "32h", 0.1108, 0.0126, 0.4031]], "relaxed_in": "r²SCAN", "starting_structure": "a calculated one from the Materials Project"}, "values": {"gap_slope_with_pressure_meV_per_GPa": -141, "gap_slope_with_log_volume_eV": 2.8, "least_direct_gap_slope_with_log_volume_eV": 2.8, "hydrostatic_bulk_modulus_GPa": 19.9}, "ground_state": {"method": "r²SCAN", "program": "dft", "energy_above_hull_meV_per_atom": 0, "band_gap_eV": 5.38, "magnetic_order": "none"}, "notes_on_the_results": {"notes": ["With 2% less and more volume (steps of 0.02 in ln V), and the shape and atoms relaxed, the pressure changes by +0.41 and −0.38 GPa, which is a bulk modulus of 19.9 GPa. Each 1% of volume changes a by 0.28%, b by 0.23% and c by 0.49%.", "The r²SCAN gap changes by −58 meV when squeezed and by +54 meV when stretched, so dE/d ln V is 2.80 eV and dE/dP is −140.6 meV per GPa.", "The gap stays direct, so the least direct gap has nearly the same slope.", "Its elastic constants didn't settle whether the structure is mechanically stable, and these results are for it with its symmetry kept.", "The remaining notes are on the crystal's structure and ground state.", "The crystal's relaxation began in space group Fdd2 with 22 atoms in the primitive cell, and ended within 0.03 Å of the higher symmetry of space group Fddd."]}, "run_times": {"this_property": ["r²SCAN relaxation in a fixed cell, 6 runs (22 atoms, 189 k-points): from 6 s (1 step) to 10 s (4 steps) on 16 vCPUs (AMD EPYC), summing to 49 s.", "r²SCAN single point with band energies, 3 runs (22 atoms, 45 k-points, bands at 33 k-points): 11 to 12 s each on 4 vCPUs (AMD EPYC), summing to 34 s.", "Together these used 15 vCPU-minutes."]}}